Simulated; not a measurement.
{"formula": "Zn7Ga12Al", "space_group": "R-3", "property": "relaxed structure and formation energy", "method": {"name": "r²SCAN", "program": "dft", "known_error": "On alloys and other crystals with few anions or none in our tests, it missed measured formation enthalpies by 0.05 eV per atom and volumes by 1.5% on average. Its competing phases and elements may have used any of our builds. Put on one zero, their energies agreed within 0.13 meV per atom in nine of ten, but about one magnetic run in fifty ended in another state."}, "notes": ["DFT took every step of the relaxation. No distortion of lower symmetry was looked for, except any that an order of spins or orbitals brings, so the crystal may be unstable against one.", "The hull is built from a list of measured and predicted phases of these elements, in the same method. Most of those were relaxed by a learned potential and then loosely by DFT, which in a few left the potential's cell as it was.", "The states at the Fermi level are averaged over about 0.1 eV.", "A label such as Zn1 counts that element's sites, in the structure's order.", "The formation energy is relative to hcp Zn, α-Ga and fcc Al.", "Our list of phases has no other structure of this formula, so none was compared."], "caution": "Some of these results are doubtful; see the notes after them.", "values": {"formation_energy_eV_per_atom": 0.108, "energy_above_hull_meV_per_atom": 108, "cohesive_energy_eV_per_atom": 2.29, "band_gap_eV": 0.0, "states_at_fermi_level_per_eV_per_atom": 0.34, "unenhanced_sommerfeld_coefficient_mJ_per_K2_per_mol_of_atoms": 0.8, "density_g_per_cm3": 6.25, "volume_Å3_per_atom": 17.55, "magnetic_order": "none", "dimensions_of_bonding": 3, "is_polar": false, "nearest_neighbours_Å": {"Zn–Ga": 2.53, "Zn–Al": 2.67}, "neighbours": {"Zn1": "12 Ga (6 at 2.63 and 6 at 3.24 Å)", "Zn2": "6 Ga at 2.53 to 3.00 Å, 1 Al at 2.67 Å and 2 Zn at 2.67 Å", "Ga1": "4 Zn (2 at 2.60 to 2.63 and 2 at 2.95 to 3.00 Å) and 6 Ga at 2.67 to 3.08 Å", "Ga2": "4 Zn (3 at 2.53 to 2.84 and 1 at 3.24 Å), 5 Ga at 2.67 to 2.99 Å and 1 Al at 2.81 Å", "Al": "6 Zn at 2.67 Å and 6 Ga at 2.81 Å [cuboctahedron]"}, "lowest_mixture_of_other_formulas": [{"formula": "Ga", "share_of_atoms": 0.6}, {"formula": "Zn", "share_of_atoms": 0.35}, {"formula": "Al", "share_of_atoms": 0.05}], "energy_above_that_mixture_meV_per_atom": 108}, "structure": {"cell": {"a": 10.889, "c": 10.253}, "sites": [["Zn", "3a", 0, 0, 0], ["Zn", "18f", 0.0522, 0.5013, 0.1733], ["Ga", "18f", -0.0407, 0.2037, 0.0896], ["Ga", "18f", -0.0109, 0.1412, 0.7251], ["Al", "3b", 0, 0, 0.5]], "relaxed_in": "r²SCAN", "before_relaxation": {"source": "a calculated one from the Alexandria database", "space_group": "R-3", "cell": {"a": 12.076, "c": 8.491}, "sites": [["Zn", "3a", 0, 0, 0], ["Zn", "18f", 0.0689, 0.5102, 0.1198], ["Ga", "18f", 0.007, 0.2608, 0.0353], ["Ga", "18f", 0.0526, 0.169, 0.7542], ["Al", "3b", 0, 0, 0.5]]}}, "notes_on_the_results": {"notes": ["The crystal's relaxation moved far from the starting structure.", "Started from a learned potential's guess instead, DFT relaxes the crystal into another form, which isn't clearly lower.", "No lower state came from starting with parallel spins."]}, "run_times": {"relaxation_and_ground_state": ["The learned potential PET-MAD, first guess at the structure, which DFT may not use (20 atoms): 10 s on 4 vCPUs (AMD EPYC).", "r²SCAN single point, 4 runs (20 atoms): from 14 s (5×5×5 k-mesh, light settings) to 19 s (100 k-points, light settings) on 4 vCPUs (Intel Xeon), summing to 67 s.", "r²SCAN single point, 6 runs (20 atoms): from 4 s (5×5×5 k-mesh, spin-polarised, light settings) to 29 s (275 k-points) on 16 vCPUs, summing to 72 s.", "r²SCAN relaxation, 7 runs (20 atoms): from 8 s (54 k-points, 2 steps) to 40 s (256 k-points, 9 steps) on 16 vCPUs, summing to 2.7 min.", "r²SCAN single point with band energies (20 atoms, 162 k-points, bands at 136 k-points): 29 s on 16 vCPUs (Intel Xeon).", "Together these used 75 vCPU-minutes."]}}